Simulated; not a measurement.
{"formula": "RbCeCu2P2", "space_group": "P-3m1", "property": "relaxed structure and formation energy", "method": {"name": "r²SCAN", "program": "dft", "known_error": "On compounds other than oxides and halides in our tests, it missed measured formation enthalpies by 0.06 eV per atom and volumes by 1.6% on average. Its competing phases and elements may have used any of our builds. Put on one zero, their energies agreed within 0.13 meV per atom in nine of ten, but about one magnetic run in fifty ended in another state."}, "notes": ["A learned potential took the relaxation's first steps, and DFT finished it. No distortion of lower symmetry was looked for, except any that an order of spins or orbitals brings, so the crystal may be unstable against one.", "The hull is built from a list of measured and predicted phases of these elements, in the same method. Most of those were relaxed by a learned potential and then loosely by DFT, which in a few left the potential's cell as it was.", "In our tests the cohesive energies of 22 transition metals missed by 0.4 eV per atom on average, and a compound carries its elements' errors in proportion.", "The formation energy is relative to bcc Rb, fcc Ce, fcc Cu and black P (measured enthalpies usually start from red P or else from white P, which lies higher).", "Our list of phases has no other structure of this formula, so none was compared.", "r²SCAN leaves the 4f electron of trivalent Ce at the Fermi level, which can make an insulator a metal. A partly filled 4f shell has several states in r²SCAN, and a calculation can end in one that is up to 0.1 eV per atom above the lowest.", "r²SCAN can give a metal moments that are too large, or that the real one lacks, and can choose the wrong order.", "The moment on Ce is the spin alone, without the orbital moment, which opposes the spin and is usually larger."], "caution": "Some of these results are doubtful; see the notes after them.", "structure": {"cell": {"a": 4.065, "c": 9.187}, "sites": [["Rb", "1a", 0, 0, 0], ["Ce", "1b", 0, 0, 0.5], ["Cu", "2d", "1/3", "2/3", 0.285], ["P", "2d", "1/3", "2/3", 0.705]], "relaxed_in": "r²SCAN", "before_relaxation": {"source": "a calculated one from the Alexandria database", "space_group": "P-3m1", "cell": {"a": 4.062, "c": 9.21}, "sites": [["Rb", "1a", 0, 0, 0], ["Ce", "1b", 0, 0, 0.5], ["Cu", "2d", "1/3", "2/3", 0.2897], ["P", "2d", "1/3", "2/3", 0.701]]}}, "values": {"formation_energy_eV_per_atom": -0.815, "energy_above_hull_meV_per_atom": 0, "cohesive_energy_eV_per_atom": 4.03, "band_gap_eV": 0.0, "states_at_fermi_level_per_eV_per_atom": 0.28, "unenhanced_sommerfeld_coefficient_mJ_per_K2_per_mol_of_atoms": 0.66, "density_g_per_cm3": 5.24, "volume_Å3_per_atom": 21.92, "magnetic_order": "antiferromagnetic", "kind_of_order_is_decided_in_this_method": false, "net_moment_μB_per_formula_unit": 0.0, "dimensions_of_bonding": 3, "is_polar": false, "nearest_neighbours_Å": {"Cu–P": 2.35, "Ce–P": 3.01, "Rb–Cu": 3.52}, "neighbours": {"Rb": "6 Cu at 3.52 Å, 6 P at 3.58 Å and 6 Rb at 4.07 Å", "Ce": "6 P at 3.01 Å and 6 Cu at 3.07 Å [CeP₆ octahedron, angles 85 to 95°]", "Cu": "3 P at 2.35 Å, 3 Ce at 3.07 Å and 3 Rb at 3.52 Å [CuP₃ trigonal plane]", "P": "3 Cu at 2.35 Å, 3 Ce at 3.01 Å and 3 Rb at 3.58 Å [PCu₃Ce₃Rb₃ tricapped trigonal prism]"}, "lowest_mixture_of_other_formulas": [{"formula": "Rb3Cu3P2", "space_group": "R-3m", "share_of_atoms": 0.444, "formation_energy_eV_per_atom": -0.383, "structure_is_by_analogy": true}, {"formula": "CeCu2P2", "space_group": "Pnma", "share_of_atoms": 0.278, "formation_energy_eV_per_atom": -0.874, "structure_is_from": "our own calculations"}, {"formula": "CeP", "space_group": "Fm-3m", "share_of_atoms": 0.222, "formation_energy_eV_per_atom": -1.767, "structure_is_from": "the Materials Project"}, {"formula": "Cu", "share_of_atoms": 0.056}], "energy_above_that_mixture_meV_per_atom": -9}, "notes_on_the_results": {"notes": ["The states at the Fermi level are averaged over about 0.1 eV. Its bands overlap so little that this average may be what gives it most of them, so they and the Sommerfeld coefficient are only rough.", "Through its 6 P, Ce shares edges with 6 Ce and 6 Cu, and corners with 6 Cu. Through its 3 P, Cu shares edges with 3 Ce, and corners with 3 Ce and 6 Cu (Cu–P–Cu 120°). That count leaves out Rb.", "The magnetic order is undecided, since the lowest states are too close to rank with confidence.", "It has no gap, as the valence and conduction bands overlap, by at least 0.09 eV."]}, "run_times": {"relaxation_and_ground_state": ["The learned potential PET-MAD, first guess at the structure, which DFT may not use (6 atoms): 15 s on 4 vCPUs (AMD EPYC).", "r²SCAN single point, 8 runs: from 4 s (6 atoms, 243 k-points, light settings) to 19 s (6 atoms, 882 k-points, spin-polarised) on 4 vCPUs (Intel Xeon), summing to 85 s.", "r²SCAN single point, 4 runs (spin-polarised): from 12 s (12 atoms, 441 k-points) to 61 s (24 atoms, 144 k-points, light settings) on 16 vCPUs (Intel Xeon), summing to 1.7 min.", "r²SCAN relaxation (6 atoms, 324 k-points, spin-polarised, 6 steps): 19 s on 16 vCPUs (Intel Xeon).", "r²SCAN single point with band energies, 2 runs (12 atoms, 441 k-points, spin-polarised): 29 s (bands at 115 k-points) and 34 s (bands at 20 k-points) on 16 vCPUs (Intel Xeon).", "Together these used 56 vCPU-minutes."]}}